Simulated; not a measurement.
{"formula": "Ni4ZnGa3", "space_group": "P4/mmm", "property": "optical response and colour of a metal", "method": {"name": "r²SCAN", "program": "dft", "known_error": "In our tests on 21 metals, its reflectance near 633 nm missed the measured one by 4 percentage points in the median, but by 19 to 28 in copper, TiN and AuAl₂, and in an earlier test by 38 in VN."}, "notes": ["The spectrum is that of independent particles, without local fields or spin–orbit coupling. The free electrons' damping isn't calculated, but taken as 0.1 eV. The transitions between bands are smeared by 0.1 eV, and their lifetimes, which would smooth peaks and dips, are left out.", "A reflectance is a flat surface's at normal incidence, and the colour is that of its mirror reflection in daylight. They and ε are means over polarisations. The film is free-standing and has that mean ε, and the sunlight is AM1.5G. The sphere is far smaller than the wavelength, and a value for a range is a mean over photon energy.", "The lowest plasmon is taken as the first energy at which ε₁ rises through zero with an ε₂ under 2, or under 5 if that zero is sharp. The strongest peak of energy loss can lie far higher. Over 8 eV ε₁ often grazes zero, so the plasmon can be many eV wide, and another zero could have counted. Its energy hasn't been tested against measurement."], "values": {"unscreened_plasma_energy_of_free_electrons_eV": 6.95, "polarisation_of_plasmon_and_onset": "none, as they are those of the mean ε", "lowest_plasmon_eV": 15.42, "interband_onset_eV": null, "reflectance_percent": {"450 nm": 41, "550 nm": 40, "633 nm": 47, "650 nm": 49}, "permittivity_at_633_nm": {"ε1": -2.5, "ε2": 9.0}, "interband_ε2": {"0.5 eV": 9.5, "0.75 eV": 3.4, "1 eV": 3.6, "1.25 eV": 5.6, "1.5 eV": 7.3, "2 eV": 8.3, "3 eV": 6.5, "5 eV": 7.4}, "plasmonic_quality_−ε1/ε2_at_633_nm": 0.28, "colour_CIELAB": {"L*": 70, "a*": 4, "b*": 2, "C*": 4}, "sunlight_absorbed_by_an_opaque_piece_percent": 38, "daylight_through_a_10_nm_film_percent": 43, "width_of_hyperbolic_range_eV": 0.0, "absorption_of_a_small_sphere_in_water_um2_per_um3": {"400 to 700 nm": 25, "700 to 1350 nm": 8.2}, "mean_interband_ε2_from_800_to_2500_nm": 5.1}, "structure": {"cell": {"a": 4.056, "c": 5.753}, "sites": [["Ni", "4i", 0, 0.5, 0.2535], ["Zn", "1a", 0, 0, 0], ["Ga", "1b", 0, 0, 0.5], ["Ga", "1c", 0.5, 0.5, 0], ["Ga", "1d", 0.5, 0.5, 0.5]], "relaxed_in": "r²SCAN", "starting_structure": "a calculated one from the Alexandria database"}, "ground_state": {"method": "r²SCAN", "program": "dft", "energy_above_hull_meV_per_atom": 23, "magnetic_order": "none"}, "notes_on_the_results": {"notes": ["The mean ε₁ first rises through zero at 2.20 eV, but with an ε₂ of 9.0 that is too damped to count as a plasmon. The lowest zero that is sharp, or has little loss, is the plasmon at 15.42 eV.", "Up to 8 eV, the mean ε₂ of the transitions between bands has local peaks of 9.9 at 2.5 eV, 17 at 4.3 eV and 14 at 6.2 eV. It is already over 1 at 0.3 eV, the lowest energy that is looked at, so no onset is given. A clear window, in which it stays under 1 just above the plasmon, is looked for only where the plasmon lies under 5 eV.", "Between 0.5 and 5 eV, a small sphere of it in water absorbs with its most prominent peak at 2.92 eV, where its cross-section for each volume is 33 μm² per μm³ and ε is 0.31 + 7.3i for the polarisation that absorbs most. By 5 eV that cross-section has risen further, to 50. The sphere's plasmon needs ε₁ near −3.5 and a small ε₂.", "From 6.08 eV to 6.21 eV, ε₁ is negative for one polarisation and positive for another, and that is the widest of several such stretches. But to count as hyperbolic it has to be larger in size than ε₂ in both, and no such range is 0.05 eV wide. Within that stretch it comes nearest at 6.15 eV, where ε is 1.2 + 13i across c and −1.2 + 14i along c."]}, "run_times": {"this_property": ["r²SCAN single point with independent-particle optics (8 atoms, 640 k-points, 320-point k-mesh for the optics, 116 bands, k·p interpolation between the k-points): 73 s on 4 vCPUs (AMD EPYC)."]}}